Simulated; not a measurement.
{"formula": "Np(SO4)2", "space_group": "C2/m", "property": "band gap", "method": {"name": "HSE06, without phonons or spin–orbit coupling", "program": "dft", "known_error": "We have no test on such magnets, and in our tests on four magnetic dioxides of actinides HSE06 missed the measured gap by 0.3 eV on average."}, "notes": ["Spin–orbit coupling, which is left out, splits a partly filled f shell, and may change this gap markedly.", "Coordinates of k are in the reciprocal axes of the conventional cell.", "The remaining notes are on the crystal's structure and ground state.", "A partly filled 5f shell has several states in r²SCAN, and a calculation can end in one that is up to 0.1 eV per atom above the lowest, with another gap and another ranking of the magnetic orders.", "The ground state's moments on neptunium are the spins alone, without the orbital moments that spin–orbit coupling brings. The real moments on neptunium, and their order, may be quite different, or they may vanish.", "r²SCAN puts the filled 5f levels of neptunium too high and the empty ones too low, so the real gap may be much wider than r²SCAN's, as it was by 1.5 to 2 eV in our tests of three dioxides.", "r²SCAN can choose the wrong magnetic order, or give one to a crystal that really has none."], "caution": "The crystal's structure or ground state is in some doubt; see the notes after the results.", "structure": {"cell": {"a": 9.561, "b": 5.167, "c": 5.602, "beta": 109.95}, "sites": [["Np", "2a", 0, 0, 0], ["S", "4i", 0.2023, 0, 0.6918], ["O", "4i", 0.1611, 0, 0.4117], ["O", "4i", 0.3643, 0, 0.8066], ["O", "8j", 0.1325, 0.2244, 0.7755]], "relaxed_in": "r²SCAN", "starting_structure": "a calculated one from the Open Quantum Materials Database"}, "values": {"band_gap_eV": 3.35, "gap_type": "direct", "valence_top_at": "zone-boundary point k = (0.5, 0.5, 0)", "conduction_bottom_at": "zone-boundary point k = (0.5, 0.5, 0)", "least_direct_gap_eV": 3.35, "band_gap_with_spin_orbit_eV": null}, "ground_state": {"method": "r²SCAN", "program": "dft", "energy_above_hull_meV_per_atom": 0, "band_gap_eV": 1.23, "band_gap_with_spin_orbit_eV": 1.22, "magnetic_order": "ferromagnetic", "kind_of_order_is_decided_in_this_method": false}, "notes_on_the_results": {"notes": ["Both edges belong to the majority spin.", "HSE06 with spin–orbit coupling isn't set up here for magnets. The change that the coupling makes in r²SCAN would leave a gap of 3.34 eV, but what it does to this partly filled shell there needn't hold in HSE06.", "The remaining notes are on the crystal's structure and ground state.", "The magnetic order is undecided, since the lowest states are too close to rank with confidence."]}, "run_times": {"this_property": ["HSE06 single point with band energies, 2 runs (11 atoms, 60 k-points, bands at 7 k-points, spin-polarised): 95 s to 2.2 min each on 16 vCPUs.", "PBEsol+U single point, 2 runs (11 atoms, 3×3×3 k-mesh, spin-polarised): 7 to 13 s each on 4 vCPUs (Intel Xeon).", "PBEsol+U search for the lowest filling of the orbitals (11 atoms, 3×3×3 k-mesh, spin-polarised, light settings): 39 s on 4 vCPUs (Intel Xeon).", "Together these used 65 vCPU-minutes."]}}